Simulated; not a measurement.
{"formula": "Rb2TiSi3O9", "space_group": "P6_3/m", "property": "surface energy and band edges", "of": {"face": "(1 0 -1 1)", "terminations": ["half a plane of Rb, with 3 O at 0.30 Å beneath it as cut", "half a plane of Rb, with O at 0.15 Å beneath it as cut"]}, "method": {"name": "r²SCAN on a slab", "program": "dft"}, "notes": ["The cut leaves half of one plane on each side, and a face that ends in a whole plane can have very different values.", "The cut breaks 21.1 Rb–O (2.94 to 3.44 Å), 3.7 Si–O (1.60 to 1.66 Å) and 2.5 Ti–O (1.95 Å) bonds per nm², for the two new faces together.", "The slab's two sides differ, so its energy and stress are their means, and any pair of numbers is in the order of the terminations.", "The slab is bare and stoichiometric. A learned potential (PET-OMat) chose its cut.", "The remaining notes are on the crystal's structure and ground state.", "In a wide-gap oxide of Ti, V, Nb, Ta, Mo or W, the gap in r²SCAN is typically 0 to 15% below the measured edge of absorption, by our tests."], "caution": "Some of these results are doubtful; see the notes after them.", "structure": {"cell": {"a": 6.905, "c": 9.99}, "sites": [["Rb", "4f", "1/3", "2/3", 0.0586], ["Ti", "2b", 0, 0, 0], ["Si", "6h", 0.3783, 0.1371, 0.25], ["O", "6h", 0.4962, 0.4117, 0.25], ["O", "12i", 0.0344, 0.788, 0.613]], "relaxed_in": "r²SCAN", "starting_structure": "a measured one from the Crystallography Open Database", "slab": {"atoms": 180, "thickness_A": 15.4, "surface_cell": {"a": 12.14, "b": 13.81, "gamma": 106.5}}}, "values": {"mean_surface_energy_J_per_m2": null, "ionisation_energy_eV": null, "electron_affinity_eV": null}, "ground_state": {"method": "r²SCAN", "program": "dft", "energy_above_hull_meV_per_atom": 0, "magnetic_order": "none"}, "notes_on_the_results": {"notes": ["As cut, the slab has an electric field inside, from a polar cut or from charge that passes between its sides, and it wasn't relaxed. Another termination of this face needn't have one. Such a field tilts a slab's levels, and makes its energy depend on its thickness. So its figures are unreliable, and none is given as a value."], "on_the_method": {"known_error": "None applies, since it gives no value."}}, "run_times": {"this_property": ["The learned potential PET-OMat, first guess at the structure, which DFT may not use (30 atoms): 20 s on 4 vCPUs (AMD EPYC).", "The learned potential PET-OMat, screening and relaxations of candidate slabs, 5 runs: from 3.3 min (at most 128 atoms, 1 face) to 15 min (at most 128 atoms, 9 faces) on 16 vCPUs, summing to 41 min.", "r²SCAN relaxation in a fixed cell (60 atoms, 6 k-points, cell with vacuum, 6 steps): 52 s on 4 vCPUs (Intel Xeon 6975P-C).", "r²SCAN relaxation in a fixed cell, 7 runs (cell with vacuum): from 46 s (90 atoms, 4 k-points, 8 steps) to 5.9 min (90 atoms, 6 k-points, 24 steps) on 16 vCPUs, summing to 17 min.", "r²SCAN single point, 7 runs: from 25 s (30 atoms, 30 k-points) to 82 s (60 atoms, 20 k-points) on 4 vCPUs, summing to 4.5 min.", "r²SCAN single point, 15 runs: from 11 s (60 atoms, 4 k-points, cell with vacuum) to 11 min (180 atoms, 20 k-points, cell with vacuum) on 16 vCPUs, summing to 35 min.", "r²SCAN single point with band energies, 4 runs (cell with vacuum): from 69 s (90 atoms, 9 k-points, bands at 14 k-points) to 4.9 min (150 atoms, 6 k-points, bands at 12 k-points) on 16 vCPUs, summing to 11 min.", "r²SCAN single point with band energies, 2 runs (30 atoms, bands at 1 k-point): 19 s (18 k-points) and 20 s (3×3×3 k-mesh) on 4 vCPUs (Intel Xeon).", "HSE06 single point with band energies (30 atoms, 18 k-points, bands at 1 k-point): 38 s on 16 vCPUs (Intel Xeon).", "HSE06 single point, 2 runs (cell with vacuum): 44 s (60 atoms, 4 k-points) and 2.7 min (90 atoms, 2 k-points) on 16 vCPUs.", "Together these used 29 vCPU-hours.", "These runs were for 6 cuts of its faces together."]}}